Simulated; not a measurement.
{"property": "binding of a point defect to a dislocation", "host": "AlSb", "host_structure": "zinc-blende", "dislocation": "30° Shockley partial", "burgers_vector": "1/6⟨112⟩, 2.52 Å long", "line": "⟨110⟩", "glide_plane": "{111}", "core": "Al core", "form": "glide set, with its core atoms paired along the line", "defect": "B in place of Al", "series": ["Substitutes for Al, and its vacancy, at the 30° Shockley partial (Al core) in AlSb, by defect", "B in place of Al at the dislocations of AlSb, by dislocation"], "definition": "The defect's energy in the perfect crystal less that at its best place found at the core, each over the same cell without it, so that a positive value means attraction. The defect is defined by the atoms added and removed, and may take any shape. The main value has the Fermi level at the middle of each method's own gap, and on each side the charge that HSE06 makes stable there, among those found. The cores' own bands keep their filling.", "cell": "A periodic cell of 576 atoms, 17.5 Å long along the line, has two straight dislocations of opposite sign, joined by a ribbon of intrinsic stacking fault. Each lies 21 Å from the nearest other, and the cell was strained to cancel its mean stress, except along the line. The two cores are chemically unlike, and can carry opposite charges, which shifts each one's electrostatic potential. One dislocation takes the defect.", "method": "Plane-wave PAW DFT in our DFT code, at 0 K, with no vibrations or spin–orbit coupling. Every run has a cutoff of 330 eV (the middle of its fade, and below the program's default for many elements), with our DFT code's larger frozen core for Sb, and Gaussian smearing of 0.01 eV. r²SCAN relaxed the structures, at its own lattice. The values in HSE06 and a dielectric-dependent r²SCAN hybrid (9.7% exact exchange, which is 1/ε∞ in r²SCAN) are single points on those. Each supercell's energy follows our DFT code's search for lower electronic states, magnetic ones included. The reference is a perfect supercell of 576 atoms with the same length along the line. Forces are under 0.02 eV/Å, at the k-point (¼, ¼, ¼). Charged cells have Kumagai and Oba's correction, with r²SCAN's static permittivity (a mean of 11.6), and the two cells are aligned by the potential at the atoms farthest from the cores. A charge counts only where our own test finds its carriers bound to the defect, and not spread through the cell or along a core. A carrier that only a hybrid's own relaxation would trap is missed.", "search": "At the core the learned potential PET-MAD made 62 relaxations, from unlike sites and from random leaps. At each charge of the main search another learned potential relaxed 42 starts. DFT relaxed 11 structures: the lowest of those and some sites picked for their strain or bonding, and at other charges its own lowest and some with a bond opened. The perfect crystal was searched likewise, with 7 in DFT.", "known_errors": "This kind of calculation missed its small check against measurements. In Si, r²SCAN binds neutral O 44% and neutral B 90% more strongly than measured, and neutral Au 53% more weakly, though measurements average over sites. A weaker check of sites, mostly against images of nitride alloys, passed with 9 of 10: in eight cases in GaN, AlN and diamond (four from one experiment) r²SCAN puts the solute on the observed side of the core, as its size alone would, and in GaN it picks the dislocation that gathers more Al, but not the one that gathers more Mg. Binding energies in other hosts, and the charge levels, are unchecked. In 15 repeats, a cell with 1.8 times the atoms changed r²SCAN's binding by 0.025 eV (3%) on average, and by up to 0.08 eV (20%) for a charged dopant in GaAs. In 5, a longer line changed it by 0.016 eV (1%) on average. In 29 random cases, two searches from different seeds, one twice as wide and neither with exchanges of atoms, gave main values within 0.05 eV in 25. For a vacancy and an interstitial in SiC they differed by 0.6 and 0.7 eV (19 and 66%). In 6 cases the energy at some charge differed by over 0.1 eV, so the other charges and the levels are less sure. On 67 bindings in 14 semiconductors, r²SCAN in VASP differed by 0.024 eV (2%) on average, and at most by 0.18 eV (43%), for Cu in InP. That leaves out five in which VASP ended in another spin state, and those in which it gave no value. In 58 tests of r²SCAN, PBEsol and RPBE on small cells, these settings gave forces within 0.5% of those at 600 eV with the default cores.", "charge": {"at_the_core": 0, "in_the_perfect_crystal": 0}, "binding_energy_eV": {"r²SCAN": 0.53, "HSE06": 0.5, "dielectric-dependent r²SCAN hybrid": 0.54}, "agreement": "All find attraction. They span 0.04 eV, or 8% of their mean size.", "by_charge": {"+2": {"r²SCAN at the core": "leaves holes in a band", "r²SCAN in the perfect crystal": "leaves holes in a band"}, "+1": {"r²SCAN at the core": "leaves holes in a band", "r²SCAN in the perfect crystal": "not calculated"}, "0": {"r²SCAN at the core": "1 Al + 3 Sb at 2.23–2.42 Å, 0.0 μB", "r²SCAN in the perfect crystal": "4 Sb at 2.37–2.38 Å, 0.0 μB", "binding_eV": {"r²SCAN": 0.53, "HSE06": 0.5}}, "−1": {"r²SCAN at the core": "not calculated", "r²SCAN in the perfect crystal": "leaves electrons in a band"}, "−2": {"r²SCAN at the core": "changes the other dislocation's bonds, probably by passing carriers to it", "r²SCAN in the perfect crystal": "3 Sb at 2.34 Å, 0.0 μB, and metastable, as freeing carriers to a band gains 0.86 eV"}}, "charge_levels": {"about": "Transitions between the charges that count, in eV above the perfect crystal's valence edge, so with no shallow, hydrogen-like ones. HSE06 has only the charges that r²SCAN makes stable, or nearly so, in or near its gap, at the core or in the crystal. The core's are given only within the window in which the clean core stays neutral, as judged by the clean array's bands and by opening a bond to trap two carriers.", "r²SCAN": {"crystal's_gap": 1.52, "in_the_perfect_crystal": "none found", "window": [0.14, 1.0], "at_the_core": "none found", "binding_eV_with_the_Fermi_level_at_the_window's_ends": [0.53, 0.53]}, "HSE06": {"crystal's_gap": 1.79, "in_the_perfect_crystal": "none found", "window": [0.28, 1.35], "at_the_core": "none found", "binding_eV_with_the_Fermi_level_at_the_window's_ends": [0.5, 0.5]}}, "by_place": {"about": "r²SCAN's binding at each unlike place that it relaxed, with the charge 0 there and in the perfect crystal.", "columns": ["x from the core's middle (Å)", "y", "the clean site's volume (% over the crystal's)", "nearest atoms", "binding (eV)"], "rows": [[0.0, 0.6, -2.9, "1 Al + 3 Sb at 2.23–2.42 Å", 0.53], [0.1, 0.6, -3.7, "1 Al + 3 Sb at 2.23–2.42 Å", 0.5], [-1.2, 4.0, -4.9, "4 Sb at 2.32–2.37 Å", 0.35], [-10.7, -10.4, 0.1, "4 Sb at 2.37–2.38 Å", -0.01, "between the dislocations"], [2.1, -3.2, 4.5, "4 Sb at 2.38–2.45 Å", -0.36]]}, "structures_in_r²SCAN": {"about": "Of the main states. Atoms are given in Å from the guest, with z along the line, and at the core y normal to {111}. The crystal's nearest neighbours are 2.68 Å apart. A Löwdin charge depends on its basis, and suits only a comparison of the two places.", "clean_core": {"period_ang": 8.74, "in_8.74_ang_of_line": {"rings_of_3_4_5_or_7_atoms": {"5": 3}, "atoms_without_their_four_usual_neighbours": {"Al bonded to 1 Al and 3 Sb": 2}}, "shortest_and_longest_bonds_ang": {"Al–Sb": [2.63, 2.77], "Al–Al": [2.62, 2.62]}, "least_and_greatest_bond_angle_deg": [86, 129]}, "at_the_core": {"ang_from_the_core's_middle": 0.6, "side": "the extra half-plane's (compressed)", "clean_site's_Voronoi_volume_percent_over_the_crystal's": -2.9, "clean_site's_neighbours": {"Al": 1, "Sb": 3}, "electron's_potential_energy_at_the_clean_site_over_the_far_atoms'_eV": 0.76, "nearest_atoms": "1 Al + 3 Sb at 2.23–2.42 Å", "ang_off_its_site": 0.04, "host_atoms_that_moved_over_0.3_bonds": 0, "Lowdin_charge_e": -0.66, "moment_added_to_the_cell_muB": 0.0, "atoms": ["B 0.00 0.00 0.00", "Al 0.11 -0.02 2.23", "Sb -2.03 -1.04 -0.44", "Sb 0.01 2.23 -0.71", "Sb 1.90 -1.04 -1.08", "Al 3.60 -0.34 0.91", "Al -1.20 3.40 1.38", "Al -3.49 -0.32 1.70", "Sb 2.33 -1.22 3.07", "Al -1.89 -3.73 -0.06", "Al 2.48 3.25 -0.96", "Sb 0.07 2.40 3.46", "Al -3.34 -0.27 -2.69", "Sb -1.99 -1.11 3.79", "Al -1.14 3.19 -2.94", "Al 1.90 -3.74 -1.66", "Sb 3.78 2.35 1.16", "Sb -3.65 2.37 1.57", "Al 3.36 -0.28 -3.29"]}, "in_the_perfect_crystal": {"nearest_atoms": "4 Sb at 2.37–2.38 Å", "ang_off_its_site": 0.0, "host_atoms_that_moved_over_0.3_bonds": 0, "Lowdin_charge_e": -0.56, "moment_added_to_the_cell_muB": 0.0, "relaxation_volume_from_the_cell's_pressure_ang3": -26.2, "atoms": ["B 0.00 0.00 0.00", "Sb 0.00 2.37 0.00", "Sb -2.24 -0.79 0.00", "Sb 1.12 -0.79 1.94", "Sb 1.12 -0.79 -1.94", "Al -1.24 3.48 -2.14", "Al -1.24 3.48 2.15", "Al -3.69 0.01 2.15", "Al -3.70 0.00 -2.15", "Al 2.48 3.48 0.00", "Al -2.46 -3.50 0.00", "Al 3.70 0.01 2.13", "Al 1.23 -3.49 2.13", "Al 3.70 0.00 -2.13", "Al 1.23 -3.49 -2.13", "Al -0.01 0.00 -4.29", "Al -0.01 0.00 4.29"]}}, "run_times": ["r²SCAN relaxation of the host alone in the dipole's cell, with a search for lower electronic states, in our DFT code (576 atoms): 37 s on one H100.", "a search of a defect's sites and shapes, with the learned potential PET-MAD, 2 runs (576 atoms): 160 to 179 s each on 16 vCPUs (AMD EPYC).", "r²SCAN relaxation of the defect in the dipole's cell, with a search for lower electronic states, in our DFT code, 11 runs (576 atoms): 34 to 225 s each on one H100.", "relaxations with a learned potential, and not DFT, 8 runs (576 atoms): 3 to 9 s each on one shared H100.", "HSE06 single point of the defect in the dipole's cell, with a search for lower electronic states, in our DFT code, 2 runs (576 atoms): 62 to 64 s each on one H100.", "HSE06 single point of the host alone in the dipole's cell, with a search for lower electronic states, in our DFT code (576 atoms): 66 s on one H100.", "r²SCAN relaxation of carriers that the clean core traps, in the dipole's cell, with a search for lower electronic states, in our DFT code, 2 runs (576 atoms): 34 to 206 s each on one H100.", "HSE06 single point of carriers that the clean core traps, in the dipole's cell, with a search for lower electronic states, in our DFT code (576 atoms): 61 s on one H100.", "dielectric-dependent r²SCAN hybrid single point of the defect in the dipole's cell, with a search for lower electronic states, in our DFT code (576 atoms): 96 s on one H100.", "dielectric-dependent r²SCAN hybrid single point of the host alone in the dipole's cell, with a search for lower electronic states, in our DFT code (576 atoms): 89 s on one H100.", "r²SCAN relaxation of the host alone in the perfect supercell, with a search for lower electronic states, in our DFT code (576 atoms): 31 s on one H100.", "r²SCAN relaxation of the defect in the perfect supercell, with a search for lower electronic states, in our DFT code, 7 runs (576 atoms): 34 to 66 s each on one H100.", "HSE06 single point of the defect in the perfect supercell, with a search for lower electronic states, in our DFT code (576 atoms): 63 s on one H100.", "HSE06 single point of the host alone in the perfect supercell, with a search for lower electronic states, in our DFT code (576 atoms): 67 s on one H100.", "dielectric-dependent r²SCAN hybrid single point of the defect in the perfect supercell, with a search for lower electronic states, in our DFT code (576 atoms): 91 s on one H100.", "dielectric-dependent r²SCAN hybrid single point of the host alone in the perfect supercell, with a search for lower electronic states, in our DFT code (576 atoms): 93 s on one H100."]}